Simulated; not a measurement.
{"formula": "Pb2TiO(AsO4)2", "space_group": "P2_1/c", "property": "relaxed structure and formation energy", "method": {"name": "r²SCAN", "program": "dft", "known_error": "On oxides and halides in our tests, it missed measured formation enthalpies by 0.07 eV per atom and volumes by 1% on average. Its competing phases and elements may have used any of our builds. Put on one zero, their energies agreed within 0.13 meV per atom in nine of ten, but about one magnetic run in fifty ended in another state."}, "notes": ["A learned potential took the relaxation's first steps, and DFT finished it. No distortion of lower symmetry was looked for, except any that an order of spins or orbitals brings, so the crystal may be unstable against one.", "The values with spin–orbit coupling rest on a further run, with no atom moved. All the others leave it out. In our tests on four compounds of Pb, formation energies lay 0.12 eV per atom below measured enthalpies on average without the coupling, and 0.03 below with it.", "The hull is built from a list of measured and predicted phases of these elements, in the same method. Most of those were relaxed by a learned potential and then loosely by DFT, which in a few left the potential's cell as it was.", "In our tests the cohesive energies of 22 transition metals missed by 0.4 eV per atom on average, and a compound carries its elements' errors in proportion.", "Without spin–orbit coupling, which lowers free atoms of Tl, Pb, Bi and Po, the cohesive energy is too high.", "A label such as Pb1 counts that element's sites, in the structure's order.", "Our list of phases has no other structure of this formula, so none was compared.", "The gap in r²SCAN is typically 20 to 30% too narrow, by our tests."], "values": {"formation_energy_eV_per_atom": -1.844, "energy_above_hull_meV_per_atom": 0, "cohesive_energy_eV_per_atom": 4.82, "band_gap_eV": 2.91, "gap_is_direct": false, "least_direct_gap_eV": 2.94, "density_g_per_cm3": 6.62, "volume_Å3_per_atom": 13.55, "magnetic_order": "none", "formation_energy_with_spin_orbit_eV_per_atom": -1.792, "band_gap_with_spin_orbit_eV": 2.88, "least_direct_gap_with_spin_orbit_eV": 2.92, "dimensions_of_bonding": 3, "is_polar": false, "nearest_neighbours_Å": {"As–O": 1.66, "Ti–O": 1.75, "Pb–O": 2.43}, "neighbours": {"Pb1": "7 O (5 at 2.51 to 2.57 and 2 at 2.96 to 2.99 Å) [1 more O at 3.09 Å]", "Pb2": "7 O at 2.43 to 2.76 Å [1 more O at 3.12 Å]", "Ti": "6 O (1 at 1.75 and 5 at 1.99 to 2.08 Å) [TiO₆ octahedron, uneven bonds, angles 82 to 96°]", "As1 and As2": "4 O at 1.66 to 1.73 Å [AsO₄ tetrahedron, angles 103 to 116°]", "O1 and O3": "1 As at 1.66 to 1.68 Å and 2 Pb at 2.51 to 2.75 Å", "O2": "1 As at 1.72 Å and 1 Ti at 1.99 Å (As–O–Ti 137°)", "O4": "1 As at 1.73 Å, 1 Ti at 1.99 Å (As–O–Ti 132°) and 2 Pb at 2.56 and 2.76 Å", "O5": "2 Ti at 1.75 and 2.08 Å (143° apart) and 1 Pb at 2.57 Å", "O6": "1 As at 1.71 Å, 1 Ti at 2.04 Å (As–O–Ti 129°) and 2 Pb at 2.52 and 2.96 Å", "O7": "1 As at 1.69 Å and 3 Pb (1 at 2.44, 1 at 2.56 and 1 at 2.99 Å)", "O8": "1 As at 1.66 Å and 1 Pb at 2.43 Å (As–O–Pb 110°)", "O9": "1 As at 1.71 Å, 1 Ti at 2.06 Å (As–O–Ti 139°) and 1 Pb at 2.71 Å"}, "shortest_distances_of_other_pairs_Å": {"Pb–Ti": 3.6, "Ti–Ti": 3.64, "Pb–Pb": 3.92}, "lowest_mixture_of_other_formulas": [{"formula": "Pb3(AsO4)2", "space_group": "P2_1/c", "share_of_atoms": 0.464, "formation_energy_eV_per_atom": -1.453, "structure_is_from": "the Materials Project"}, {"formula": "PbAs2O6", "space_group": "P-31m", "share_of_atoms": 0.321, "formation_energy_eV_per_atom": -1.393, "structure_is_from": "the Materials Project"}, {"formula": "TiO2", "space_group": "I4_1/amd", "share_of_atoms": 0.214, "formation_energy_eV_per_atom": -3.326, "structure_is_from": "the Materials Project"}], "energy_above_that_mixture_meV_per_atom": -9}, "structure": {"cell": {"a": 6.849, "b": 16.609, "c": 7.274, "beta": 113.54}, "sites": [["Pb", "4e", 0.2227, 0.0593, 0.4521], ["Pb", "4e", 0.2652, 0.6229, 0.5637], ["Ti", "4e", 0.2392, 0.2447, 0.7147], ["As", "4e", 0.235, 0.0776, 0.9812], ["As", "4e", 0.2614, 0.6623, 0.0332], ["O", "4e", 0.0091, 0.0379, 0.8191], ["O", "4e", 0.064, 0.7164, 0.851], ["O", "4e", 0.1574, 0.6038, 0.1588], ["O", "4e", 0.1698, 0.1408, 0.1374], ["O", "4e", 0.2362, 0.2135, 0.4835], ["O", "4e", 0.3406, 0.1357, 0.849], ["O", "4e", 0.3891, 0.6046, 0.9248], ["O", "4e", 0.4046, 0.0132, 0.1407], ["O", "4e", 0.4408, 0.7303, 0.1842]], "relaxed_in": "r²SCAN", "before_relaxation": {"source": "a calculated one from the Materials Project", "space_group": "P2_1/c", "cell": {"a": 7.012, "b": 16.758, "c": 7.421, "beta": 114.63}, "sites": [["Pb", "4e", 0.2292, 0.0545, 0.4624], ["Pb", "4e", 0.263, 0.6204, 0.5461], ["Ti", "4e", 0.2435, 0.2447, 0.7198], ["As", "4e", 0.2392, 0.0781, 0.9883], ["As", "4e", 0.2554, 0.6618, 0.0188], ["O", "4e", 0.0203, 0.0332, 0.8212], ["O", "4e", 0.0565, 0.7189, 0.841], ["O", "4e", 0.1534, 0.6003, 0.1426], ["O", "4e", 0.1669, 0.1404, 0.1411], ["O", "4e", 0.2412, 0.2118, 0.495], ["O", "4e", 0.3483, 0.1371, 0.8615], ["O", "4e", 0.378, 0.6032, 0.9068], ["O", "4e", 0.4139, 0.0135, 0.1513], ["O", "4e", 0.4378, 0.7299, 0.1726]]}}, "notes_on_the_results": {"notes": ["Through its 7 O, Pb1 shares edges with 4 Pb and 2 Ti, and corners with 6 As. Through its 7 O, Pb2 shares edges with 3 Pb, 1 Ti and 1 As, and corners with 1 Ti and 5 As. Through its 6 O, Ti shares edges with 3 Pb, and corners with 1 Pb, 2 Ti (Ti–O–Ti 143°) and 4 As. Through its 4 O, As1 shares an edge with 1 Pb, and corners with 5 Pb and 2 Ti. Through its 4 O, As2 shares corners with 6 Pb and 2 Ti.", "The formation energy is relative to fcc Pb, ω-Ti (lower in r²SCAN than its usual form), black As (not its usual form) and O₂ molecules.", "The TiO₂ in the mixture lies 14 meV per atom below its usual form, which is in space group P4_2/mnm (COD 9001681).", "The relaxed crystal is itself among the listed phases, one from the Materials Project, and the Materials Project or the COD lists a sample in its space group.", "No moments survive from a start with parallel spins.", "The band gap is indirect, from a point near k = (0.28, 0, −0.34) to Γ. The least direct gap lies at a point near k = (0.09, 0, −0.03). Here k is in the reciprocal axes of the conventional cell."]}, "run_times": {"relaxation_and_ground_state": ["The learned potential PET-MAD, first guess at the structure, which DFT may not use (56 atoms): 35 s on 4 vCPUs (AMD EPYC).", "r²SCAN single point, 3 runs (56 atoms): from 43 s (10 k-points) to 1.8 min (60 k-points) on 4 vCPUs (Intel Xeon), summing to 3.5 min.", "r²SCAN relaxation (56 atoms, 12 k-points, 7 steps): 55 s on 4 vCPUs (AMD EPYC 9R45).", "r²SCAN single point with band energies, 3 runs (56 atoms, 12 k-points): from 23 s (bands at 10 k-points) to 28 s (bands at 43 k-points) on 16 vCPUs, summing to 75 s.", "r²SCAN+SOC single point with band energies (56 atoms, 10 k-points, bands at 13 k-points): 62 s on 16 vCPUs (Intel Xeon).", "Together these used 57 vCPU-minutes."]}}